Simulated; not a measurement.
{"formula": "Cs2PbF5", "space_group": "Immm", "property": "relaxed structure and formation energy", "method": {"name": "r²SCAN", "program": "dft", "known_error": "On oxides and halides in our tests, it missed measured formation enthalpies by 0.07 eV per atom and volumes by 1% on average. Its competing phases and elements may have used any of our builds. Put on one zero, their energies agreed within 0.13 meV per atom in nine of ten, but about one magnetic run in fifty ended in another state."}, "notes": ["A learned potential took the relaxation's first steps, and DFT finished it. No distortion of lower symmetry was looked for, except any that an order of spins or orbitals brings, so the crystal may be unstable against one.", "The values with spin–orbit coupling rest on a further run, with no atom moved. All the others leave it out. In our tests on four compounds of Pb, formation energies lay 0.12 eV per atom below measured enthalpies on average without the coupling, and 0.03 below with it.", "The hull is built from a list of measured and predicted phases of these elements, in the same method. Most of those were relaxed by a learned potential and then loosely by DFT, which in a few left the potential's cell as it was.", "Without spin–orbit coupling, which lowers free atoms of Tl, Pb, Bi and Po, the cohesive energy is too high.", "The states at the Fermi level are averaged over about 0.1 eV.", "A label such as F1 counts that element's sites, in the structure's order.", "The formation energy is relative to bcc Cs, fcc Pb and F₂ molecules.", "Our list of phases has no other structure of this formula, so none was compared."], "caution": "Some of these results are doubtful; see the notes after them.", "values": {"formation_energy_eV_per_atom": -2.626, "energy_above_hull_meV_per_atom": 71, "cohesive_energy_eV_per_atom": 3.7, "band_gap_eV": 0.0, "states_at_fermi_level_per_eV_per_atom": 0.14, "unenhanced_sommerfeld_coefficient_mJ_per_K2_per_mol_of_atoms": 0.33, "density_g_per_cm3": 4.82, "volume_Å3_per_atom": 24.46, "magnetic_order": "none", "formation_energy_with_spin_orbit_eV_per_atom": -2.585, "band_gap_with_spin_orbit_eV": 0.0, "states_at_fermi_level_with_spin_orbit_per_eV_per_atom": 0.14, "dimensions_of_bonding": 3, "is_polar": false, "nearest_neighbours_Å": {"Pb–F": 2.23, "Cs–F": 2.97}, "neighbours": {"Cs": "6 F (4 at 2.97 and 2 at 3.02 Å) [distorted CsF₆ trigonal prism]", "Pb": "6 F (4 at 2.23 and 2 at 2.27 Å) [PbF₆ octahedron]", "F1": "2 Pb at 2.27 Å (180° apart)", "F2": "1 Pb at 2.23 Å and 3 Cs (2 at 2.97 and 1 at 3.02 Å)"}, "lowest_mixture_of_other_formulas": [{"formula": "Cs2PbF6", "space_group": "P-3m1", "share_of_atoms": 0.562, "formation_energy_eV_per_atom": -2.656, "structure_is_by_analogy": true}, {"formula": "CsPbF3", "space_group": "Pnma", "share_of_atoms": 0.312, "formation_energy_eV_per_atom": -2.709, "structure_is_by_analogy": true}, {"formula": "CsF", "space_group": "Fm-3m", "share_of_atoms": 0.125, "formation_energy_eV_per_atom": -2.856, "structure_is_from": "the Materials Project"}], "energy_above_that_mixture_meV_per_atom": 71}, "structure": {"cell": {"a": 4.536, "b": 6.771, "c": 12.739}, "sites": [["Cs", "4i", 0, 0, 0.33], ["Pb", "2a", 0, 0, 0], ["F", "2b", 0, 0.5, 0.5], ["F", "8l", 0, 0.2282, 0.1261]], "relaxed_in": "r²SCAN", "before_relaxation": {"source": "a calculated one from the Alexandria database", "space_group": "Immm", "cell": {"a": 4.588, "b": 6.866, "c": 12.943}, "sites": [["Cs", "4i", 0, 0, 0.3291], ["Pb", "2a", 0, 0, 0], ["F", "2b", 0, 0.5, 0.5], ["F", "8l", 0, 0.2285, 0.126]]}}, "notes_on_the_results": {"notes": ["Through its 6 F, Pb shares corners with 2 Pb (Pb–F–Pb 180°). That count leaves out Cs.", "The relaxed crystal is itself among the listed phases, one from Alexandria.", "No lower state came from starting with parallel or opposed spins.", "In our runs, under 1% of the halogen-rich crystals that began from a measured structure were metals without moments. So the real crystal may distort, split its valences or take moments, and have a gap, though HSE06 seldom opened one in such a metal's own structure."]}, "run_times": {"relaxation_and_ground_state": ["The learned potential PET-MAD, first guess at the structure, which DFT may not use (8 atoms): 9 s on 4 vCPUs (AMD EPYC).", "r²SCAN single point, 7 runs: from 5 s (8 atoms, 120 k-points, light settings) to 26 s (8 atoms, 480 k-points) on 4 vCPUs (Intel Xeon), summing to 76 s.", "r²SCAN single point, 3 runs (16 atoms, 64 k-points, spin-polarised, light settings): 6 to 8 s each on 16 vCPUs (Intel Xeon), summing to 22 s.", "r²SCAN relaxation (8 atoms, 192 k-points, 5 steps): 8 s on 16 vCPUs (Intel Xeon).", "r²SCAN single point with band energies (8 atoms, 243 k-points, bands at 193 k-points): 6 s on 16 vCPUs (Intel Xeon).", "r²SCAN single point with density of states (8 atoms, 135 k-points, 1,080-point k-mesh for the density of states): 8 s on 16 vCPUs (Intel Xeon).", "r²SCAN+SOC single point with density of states (8 atoms, 135 k-points, 1,080-point k-mesh for the density of states): 19 s on 16 vCPUs (Intel Xeon).", "Together these used 22 vCPU-minutes."]}}